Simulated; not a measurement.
{"formula": "BaTi4O9", "space_group": "Pmmn", "property": "band gap", "method": {"name": "HSE06, without phonons or spin–orbit coupling, but for the values that name the coupling", "program": "dft", "known_error": "In our tests on 35 oxides of early transition metals to which it gave over 4 eV, HSE06's gap was always wider than the measured one, mostly an edge of absorption, by 1.0 eV on average."}, "notes": ["Coordinates of k are in the reciprocal axes of the conventional cell."], "structure": {"origin_choice": 2, "cell": {"a": 3.786, "b": 14.571, "c": 6.324}, "sites": [["Ba", "2a", 0.25, 0.25, 0.2117], ["Ti", "4e", 0.25, 0.538, 0.695], ["Ti", "4e", 0.25, 0.6284, 0.248], ["O", "2b", 0.25, 0.75, 0.1604], ["O", "4e", 0.25, 0.0104, 0.3485], ["O", "4e", 0.25, 0.0993, 0.7594], ["O", "4e", 0.25, 0.5957, 0.9378], ["O", "4e", 0.25, 0.6511, 0.543]], "relaxed_in": "r²SCAN", "starting_structure": "a calculated one from the Materials Project"}, "values": {"band_gap_eV": 4.43, "gap_type": "indirect", "valence_top_at": "zone-boundary point k = (0.5, 0.5, 0.5)", "conduction_bottom_at": "Γ", "least_direct_gap_eV": 4.68, "least_direct_gap_at": "Γ", "band_gap_with_spin_orbit_eV": 4.43}, "measured": ["Measured: band gap 3.7 eV."], "ground_state": {"method": "r²SCAN", "program": "dft", "energy_above_hull_meV_per_atom": 9, "band_gap_eV": 3.23, "magnetic_order": "none"}, "notes_on_the_results": {"notes": ["Spin–orbit coupling doesn't change the gap in r²SCAN on this structure, and so is taken not to change HSE06's."]}, "run_times": {"this_property": ["HSE06 single point with band energies (28 atoms, 18 k-points, bands at 3 k-points): 2.9 min on 16 vCPUs (Intel Xeon).", "r²SCAN+SOC single point with band energies (28 atoms, 24 k-points, with a search for the band edges): 15 min on 16 vCPUs (AMD EPYC).", "Together these used 4.7 vCPU-hours.", "Of these, the runs added for a study of the band edges with spin–orbit coupling used 3.9 vCPU-hours."]}}